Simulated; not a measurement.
{"molecule": "C6H5Br", "what": "The cross section and rate for the ionisation of bromobenzene by electrons, with its polarisability, in the gas", "formula": "C6H5Br", "smiles": "Brc1ccccc1", "about": "Each species is calculated as one molecule in vacuum, in its lowest form found. Molecules are chosen to fill series, and some have never been made.", "series": ["The ions of the benzenes PhX, in the gas"], "method": {"structure": "The lowest form found of the neutral, a singlet, from starts that the learned potential OrbMol-v2 proposed. It was relaxed in ωB97X-D3(BJ), in PySCF.", "cross_section": "The binary-encounter-Bethe (BEB) model of Kim and Rudd (Phys. Rev. A 50, 3954), a formula with no fitted constant, on the binding and kinetic energies of Hartree–Fock orbitals from PySCF 2.15.1. Those are in def2-TZVP. The level with the largest share (98%) of the orbital that ωB97X-D3(BJ)'s ion lacks is moved to ωB97M-V's vertical ionisation energy, as is any that lies above that, and the others keep Hartree–Fock's energies, which are often too deep. The rates depend strongly on those levels, so they're rougher than the peak. It's the total over all the ions that a collision gives, but leaves out excitation followed by autoionisation. Orbitals of like energies are listed together. Atoms beyond Ne have that basis uncontracted, and SBKJC core potentials, after Huo and Kim (Chem. Phys. Lett. 319, 576). Ionisation from those cores is left out.", "on_G₀W₀'s_levels": "The same sum, on ωB97X-D3(BJ)'s orbitals in that basis, with their binding energies from PySCF's G₀W₀ (density-fitted, by analytic continuation), and with no level moved. Each estimates a band of the photoelectron spectrum, without spin–orbit coupling, though beyond about 20 eV a real band often breaks up into satellites. Levels that DFT puts deeper than 40 eV only keep DFT's energies, and are marked so. A level's make-up is Löwdin's, in the free atoms' orbitals.", "dipole_and_polarisability": "ωB97M-V without its VV10 term, in PySCF, with all electrons in x2c-TZVPPall and diffuse functions. The polarisability is the electronic part alone, from the dipole in small static fields."}, "checks_against_measurements": ["On 13 measured peak cross sections of main-group molecules (etchants, CO2 and halides of Si, Ga, Ge and Sn), BEB on Hartree–Fock's levels is off by a mean of 1.54 Å² (20.6%), and it misses the limits that were set beforehand (20% in values, 50% in their differences, and 85% of those with the right sign). Its mean signed error is -9.8%, and its largest is 3.71 Å². Its differences between related molecules are 38% off, and 10 of the 11 that are clearly not zero have the right sign. On those 13, BEB on G₀W₀'s levels is off by 22.7%, and misses the limits too. On 7 more (alcohols, oxides of nitrogen and C2H2), which are too few to judge, the two are off by 12.5% and 20.6%, or 16.1% and 19.5% with a rough value for SiMe4.", "The rates, and the cross sections away from the peak, aren't checked.", "On 240 measured photoelectron bands up to 20 eV, of 50 small closed-shell molecules with no metal (matched in order), G₀W₀ is off by a mean of 0.24 eV (1.6%) and at most 1.0 eV, which passes the limit of 3% that was set beforehand. On 58 measured first bands of closed shells, many with heavy atoms, G₀W₀ is off by a mean of 0.15 eV (1.3%) and at most 0.5 eV, which passes the limit of 3% that was set beforehand. Radicals' aren't checked.", "On 16 measured polarisabilities (of hydrides, halides, three metallocenes and OsO4), ωB97M-V is off by a mean of 0.31 Å³ (3.6%), which passes the limit of 6% that was set beforehand, as do its trends. Its mean signed error is -2.2%, and its largest is 0.93 Å³. Its differences between related molecules are 11% off, and 23 of the 23 that are clearly not zero have the right sign."], "vertical_ionisation_energy_eV": {"ωB97M-V": 9.03, "PBE0-D3(BJ)": 8.89, "r²SCAN-D4": 8.8, "B2GP-PLYP-D3(BJ)": 9.03, "CCSD(T)": 9.14}, "Hartree–Fock_orbitals_[binding_eV,kinetic_eV,electrons]": [[9.1, 27.8, 2, "moved to the ionisation energy"], [9.6, 28.1, 2], [11.3, 20.4, 2], [11.9, 20.3, 2], [13.4, 33.8, 2], [14.0, 37.4, 2], [14.6, 23.1, 2], [15.6, 31.7, 2], [16.5, 32.4, 2], [17.5, 33.7, 2], [17.6, 39.3, 2], [19.4, 26.5, 2], [22.3, 38.6, 2], [23.0, 39.1, 2], [26.8, 33.0, 2], [28.1, 42.5, 2], [29.4, 27.6, 2], [32.1, 37.7, 2], [306.3, 435.9, 12]], "BEB_cross_section_Å²": {"10 eV": 0.238, "12 eV": 1.04, "15 eV": 2.83, "20 eV": 6.2, "30 eV": 11.1, "50 eV": 15.2, "70 eV": 15.9, "100 eV": 15.4, "200 eV": 12.0, "500 eV": 6.99, "1000 eV": 4.22}, "its_peak": {"eV": 72, "Å²": 15.9}, "BEB_rate_coefficient_for_Maxwellian_electrons_m³_per_s": {"kT = 2 eV": {"value": 5.4e-16, "with_the_methods'_highest_and_lowest_ionisation_energies": [5.2e-16, 5.8e-16]}, "kT = 3 eV": {"value": 3.9e-15, "with_the_methods'_highest_and_lowest_ionisation_energies": [3.8e-15, 4.1e-15]}, "kT = 5 eV": {"value": 2.3e-14, "with_the_methods'_highest_and_lowest_ionisation_energies": [2.3e-14, 2.4e-14]}, "kT = 10 eV": {"value": 1.1e-13, "with_the_methods'_highest_and_lowest_ionisation_energies": [1.1e-13, 1.2e-13]}}, "on_G₀W₀'s_levels": {"G₀W₀_levels_[binding_eV,kinetic_eV,electrons,make-up]": [[9.1, 28.5, 2, "63% C 2p, 35% Br 4p"], [9.6, 30.2, 2, "98% C 2p"], [10.7, 21.1, 2, "95% Br 4p"], [11.3, 21.8, 2, "56% Br 4p, 43% C 2p"], [12.4, 35.7, 2, "58% C 2p, 24% Br 4p"], [12.8, 37.9, 2, "68% C 2p, 29% H 1s"], [13.3, 24.6, 2, "89% C 2p"], [14.4, 31.8, 2, "58% C 2p, 20% Br 4p"], [15.0, 33.2, 2, "72% C 2p, 25% H 1s"], [15.6, 39.4, 2, "93% C 2p"], [15.9, 34.6, 2, "38% C 2p, 36% H 1s"], [17.6, 26.6, 2, "57% C 2p, 24% H 1s"], [19.6, 39.2, 2, "50% C 2p, 28% C 2s"], [20.2, 39.7, 2, "52% C 2p, 30% C 2s"], [23.0, 37.6, 2, "41% C 2s, 27% C 2p"], [24.0, 43.3, 2, "59% C 2s, 28% C 2p"], [25.2, 25.5, 2, "45% Br 4s, 27% C 2s"], [27.1, 36.7, 2, "67% C 2s"], [280.2, 435.4, 12, "99% C 1s", "DFT's"]], "BEB_cross_section_Å²": {"10 eV": 0.218, "12 eV": 1.16, "15 eV": 3.31, "20 eV": 7.26, "30 eV": 12.8, "50 eV": 17.2, "70 eV": 17.9, "100 eV": 17.1, "200 eV": 13.3, "500 eV": 7.68, "1000 eV": 4.62}, "its_peak": {"eV": 69, "Å²": 17.9}, "BEB_rate_coefficient_for_Maxwellian_electrons_m³_per_s": {"kT = 2 eV": 6e-16, "kT = 3 eV": 4.5e-15, "kT = 5 eV": 2.7e-14, "kT = 10 eV": 1.3e-13}, "agreement": "Its first level, at 9.07 eV, is within 1% of ωB97M-V's vertical ionisation energy without its spin–orbit shift. Its peak is 12% above that on Hartree–Fock's levels, and its rate at kT = 3 eV is 15% above theirs."}, "in_ωB97M-V": {"dipole_moment_D": 1.72, "mean_polarisability_Å³": 13.6}, "atoms_in_ωB97X-D3(BJ)_Å": "Br 0.000 0.000 0.000; C -1.710 0.803 -0.060; C -1.810 2.186 -0.102; C -3.070 2.770 -0.147; C -4.211 1.978 -0.148; C -4.093 0.594 -0.105; C -2.839 -0.002 -0.061; H -0.914 2.795 -0.100; H -3.156 3.850 -0.181; H -5.192 2.439 -0.183; H -4.980 -0.029 -0.106; H -2.736 -1.080 -0.028", "run_times": ["ωB97X-D3(BJ) relaxations of a neutral species, with its vibrations, and its single points in four functionals and with spin–orbit coupling, and its ions at that structure, its Hartree–Fock orbitals and its dipole in small fields, in PySCF (12 atoms): 502 s on 8 vCPUs (AMD EPYC).", "ωB97X-D3(BJ) single points of a neutral and its cation, with the neutral's Hartree–Fock orbitals and G0W0 levels, in PySCF (12 atoms): 123 s on 4 vCPUs (AMD EPYC)."]}